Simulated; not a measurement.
{"formula": "Ni2MnTe3", "space_group": "C2/m", "property": "electric field gradients and quadrupole couplings", "method": {"name": "r²SCAN", "program": "our DFT code", "known_error": "In our tests on 74 crystals, none a known magnet or with a U, 83 quadrupole couplings lay typically 10% from the measured ones, but small ones can be far off, and in four salts with nearly degenerate d orbitals Fe's Mössbauer splittings were mostly 1.6 to 3 times too large."}, "notes": ["The gradients are for atoms at rest. Vzz is the tensor's principal value of largest size. A coupling is the size of eQVzz/h, for the isotope's tabulated quadrupole moment Q (Stone, IAEA, INDC(NDS)-0833, 2021). A site's number counts its element's sites in the structure's order.", "Spin–orbit coupling is left out, which can move the gradients at and beside Te. In our tests it moved some heavy elements' by next to nothing, and Bi's in Bi₂Se₃ by over half.", "The gradients are those of the magnetic state, whose order, uneven filling of the orbitals or slight distortion can give a site a gradient or an asymmetry that the structure's symmetry forbids. Where it makes a site's atoms differ, the largest is given. An NQR line leaves out the hyperfine field of that order, which would split it.", "The remaining notes are on the crystal's structure and ground state.", "r²SCAN can give a metal moments that are too large, or that the real one lacks, and can choose the wrong order."], "caution": "Some of these results are doubtful; see the notes after them.", "values": {"sites": {"Ni1": {"Vzz_1e21_V_per_m2": 2.31, "asymmetry": 0.39, "isotope": "61Ni", "quadrupole_coupling_size_MHz": 9.06, "highest_NQR_line_MHz": 4.65}, "Ni2": {"Vzz_1e21_V_per_m2": 2.63, "asymmetry": 0.28, "isotope": "61Ni", "quadrupole_coupling_size_MHz": 10.3, "highest_NQR_line_MHz": 5.22}, "Mn": {"Vzz_1e21_V_per_m2": -2.54, "asymmetry": 0.06, "Vzz_axis": "at 14° to its shortest bond (to Ni)", "isotope": "55Mn", "quadrupole_coupling_size_MHz": 20.3, "highest_NQR_line_MHz": 6.09}, "Te1": {"Vzz_1e21_V_per_m2": -6.32, "asymmetry": 0.54}, "Te2": {"Vzz_1e21_V_per_m2": 4.76, "asymmetry": 0.84}, "Te3": {"Vzz_1e21_V_per_m2": 7.56, "asymmetry": 0.45}}}, "structure": {"cell": {"a": 19.72, "b": 3.915, "c": 6.997, "beta": 97.87}, "sites": [["Ni", "4i", 0.047, 0, 0.1587], ["Ni", "4i", 0.2842, 0, 0.5909], ["Mn", "4i", 0.3497, 0, 0.9555], ["Te", "4i", 0.0794, 0, 0.8298], ["Te", "4i", 0.2537, 0, 0.2298], ["Te", "4i", 0.4122, 0, 0.635]], "relaxed_in": "r²SCAN", "starting_structure": "a calculated one from the Alexandria database"}, "ground_state": {"method": "r²SCAN", "program": "our DFT code", "energy_above_hull_meV_per_atom": 64, "magnetic_order": "ferrimagnetic"}, "notes_on_the_results": {"notes": ["By Löwdin's projections, Mn's d orbitals hold 5.55 electrons, and dxy + dx²−y² − (dxz + dyz)/2 − dz² is −0.05, with z along the axis of Vzz. These counts move charge from anions to cations, so they compare only between sites with like neighbours, and to about 0.03 electron. A positive imbalance makes Vzz more positive, but uneven p orbitals, which aren't counted, often outweigh it.", "The gradient at Ni1 and Ni2 is less sure than the known error says. In our repeats of gradients over 0.3 × 10²¹ V/m² that passed our other checks, our DFT code's and VASP's sizes differed by over a quarter at 17 of 48 sites of Ni and 12 of 44 of Ir, against 4% of all others.", "At Ni1, Ni2, Te1, Te2 and Te3, a coarser mesh of k-points may change the gradient by up to a quarter, or by 0.04 × 10²¹ V/m² where it is small.", "Where the asymmetry is near 1, Vzz's sign and axis say little.", "The remaining notes are on the crystal's structure and ground state.", "Another structure of this formula, one from OQMD in space group P2_1/m, lies 16 meV per atom below the crystal."]}, "run_times": {"this_property": ["Our DFT code, r²SCAN single point with electric field gradients, 2 runs (12 atoms, spin-polarised): 59 s (405 k-points) and 4.9 min (768 k-points) on 16 vCPUs.", "Our DFT code, r²SCAN single point (12 atoms, 400 k-points, spin-polarised): 2.8 min on 16 vCPUs (Intel Xeon).", "Together these used 2.3 vCPU-hours."]}}